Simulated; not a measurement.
{"formula": "RbCl", "space_group": "Fm-3m", "property": "an insulator's optical gap, which is its quasiparticle gap less the exciton's binding", "method": {"name": "G₀W₀ with the Bethe–Salpeter equation, starting from the crystal as relaxed in r²SCAN+rVV10", "program": "dft", "as_run": ["Optical gap by G₀W₀ and the Bethe–Salpeter equation, in the DFT code, from r²SCAN's states on its structure from r²SCAN+rVV10. Spin–orbit coupling, phonons and the ions' screening are left out."], "by_quantity": ["optical gap: G₀W₀ and the Bethe–Salpeter equation, for the lowest exciton, which may be dark or indirect"], "in_general": "The lowest singlet exciton's binding energy is taken off G₀W₀'s gap from r²SCAN, which copper can make 1 eV too low. Spin–orbit coupling, phonons and the ions' screening are left out. The result missed 45 measured optical gaps above 3 eV by 0.4 eV on average, against HSE06's 0.8. It was 0.3 eV too high in d⁰ and f⁰ oxides under 5 eV, probably partly because our basis is incomplete, and averaged 0.3 too low above 5 eV. The DFT code calculates the quasiparticle levels and solves the equation. Our own scripts extrapolate both in k-points and basis, subtract the binding from the gap, and use the Wannier–Mott formula for an exciton that is too wide.", "caveats": ["No parameter was fitted to measurement, but r²SCAN is G₀W₀'s usual start here because it came nearest to measured gaps in tests, which may have included this crystal."]}, "notes": ["Optical gap by G₀W₀ and the Bethe–Salpeter equation, in the DFT code, from r²SCAN's states on its structure from r²SCAN+rVV10. Spin–orbit coupling, phonons and the ions' screening are left out."], "values": {"optical_gap_by_G₀W₀_and_the_Bethe–Salpeter_equation_in_eV": 7.24, "energy_of_the_lowest_direct_exciton_by_G₀W₀_and_the_Bethe–Salpeter_equation_in_eV": 7.24, "excess_of_the_least_direct_gap_over_the_band_gap_by_G₀W₀_before_the_exciton_in_eV": 0, "binding_energy_of_the_exciton_that_the_optical_gap_counts_in_eV": 1.08, "band_gap_by_G₀W₀_before_the_exciton_in_eV": 8.32, "is_found_to_have_a_dark_or_weak_lowest_exciton_with_no_bright_line_within_0.4_eV_(counted_as_no_if_its_brightness_isn't_calculated)": false}, "structure": {"cell": {"a": 6.547}, "sites": [["Rb", "4a", 0, 0, 0], ["Cl", "4b", 0.5, 0.5, 0.5]], "relaxed_in": "r²SCAN+rVV10", "starting_structure": "a measured one from the Crystallography Open Database"}, "notes_on_the_results": {"notes": ["Band gap by G₀W₀: 8.32 eV, direct, at Γ.", "On r²SCAN's bands, all moved by one shift, the equation binds the lowest singlet exciton by 1.16 eV below the least direct gap, with an electronic permittivity of 2.09 in the random-phase approximation, after numerical corrections to the 1.19 and 1.15 eV that meshes of 125 and 343 k-points give. On G₀W₀'s own levels, by a run on a coarse mesh, that becomes 1.08 eV.", "The lowest singlet (3 states alike) is bright.", "Optical gap: 7.24 eV, with a numerical error of about 0.07 eV."], "on_the_method": {"uncertainty_of_the_calculation": {"optical gap": "0.07 eV"}}}, "run_times": {"this_calculation": ["G₀W₀@r²SCAN quasiparticle energies with their ground state, 6 runs (2 atoms): from 4 s (3×3×3 k-mesh, 167 bands, 100 eV screening cutoff) to 4.6 min (2×2×2 k-mesh, 1,283 bands, 400 eV screening cutoff) on 4 vCPUs (Intel Xeon), summing to 5.6 min.", "r²SCAN+rVV10 single point with band energies (2 atoms, 5×5×5 k-mesh, bands at 7 k-points): 2 s on 4 vCPUs (AMD EPYC).", "r²SCAN single point, 2 runs (2 atoms): 1 s (5×5×5 k-mesh) and 2 s (8×8×8 k-mesh) on 4 vCPUs (Intel Xeon).", "r²SCAN single point with band energies, 4 runs (2 atoms): from 1 s (5×5×5 k-mesh, bands at 47 k-points) to 5 s (8×8×8 k-mesh, bands at 53 k-points) on 4 vCPUs (Intel Xeon), summing to 8 s.", "r²SCAN DFPT permittivity and Born charges with their ground state (2 atoms, 6×6×6 k-mesh): 5 s on 4 vCPUs (Intel Xeon).", "BSE@r²SCAN singlet and triplet excitons with their ground state and RPA screening, 5 runs (2 atoms): from 2 s (4×4×4 k-mesh, 3 valence and 4 conduction bands, 56 empty bands in the screening, 50 eV screening cutoff) to 6 s (7×7×7 k-mesh, 3 valence and 4 conduction bands, 56 empty bands in the screening, 50 eV screening cutoff) on 16 vCPUs, summing to 15 s.", "BSE@G₀W₀@r²SCAN singlet exciton with its quasiparticle energies and ground state (2 atoms, 5×5×5 k-mesh, 3 valence and 4 conduction bands, 159 empty bands in the screening, 100 eV screening cutoff): 8 s on 16 vCPUs (AMD EPYC).", "Together these used 30 vCPU-minutes."]}}